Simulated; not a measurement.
{"material": "amorphous In₂O₃", "defect": "Ta in place of In", "method": "These results are calculated by density functional theory, in the hybrid HSE06 unless a key names another functional. The film is modelled by 6 periodic cells, with no surface, which were chosen from 8 for a low energy and a wide gap. First the learned potential PET-MAD-S 1.6 quenched them from the melt at about 60 K/ps, with springs to keep hot anions from pairing. r²SCAN then aged each by keeping whichever of over 100 local disturbances lowered it, and r²SCAN+rVV10 relaxed it to zero stress. Plain r²SCAN then relaxed its atoms once more. Each site is a random In atom of a cell. The film only relaxes about the defect, and isn't melted or annealed with it, so an impurity that was there during growth may be bonded otherwise. Our plane-wave PAW DFT code relaxed each charge at fixed volume and spin, first in r²SCAN (500 eV) from distorted starts and from the neighbouring charges' structures, and then in HSE06 (450 eV) from the best of those, at the k-point (¼, ¼, ¼), with Γ too for the band edges. Spin–orbit coupling and zero-point motion are left out. Charged cells have Kumagai and Oba's correction, and vertical levels that of Gake et al., both in our own code, with the film's dielectric constants from perturbation theory in r²SCAN, at Γ in one to three of its cells. A carrier that is trapped away from the defect gets a point charge of its own, even in a neutral cell. Where such a neutral has one pair and no spin, the defect's point charge is shifted by the dipole of the ions' moves. With a distant carrier the correction is rough, and can be off by more than the error stated below.", "known_error": "In our tests, mostly on vacancies, H and main-group guests in oxides and nitrides, a site's thermodynamic level in HSE06 moved by 0.05 eV in VASP at the same structures (root mean square), by 0.2 in a cell four times as large, and by 0.2 with 60% more starts, which moved a mean of six sites by 0.1. Most hardly moved, and a few by 1 eV or more. Those starts moved HSE06's vertical levels by 0.4 eV, and formation energies in both HSE06 and r²SCAN by 0.2, apart from two sites in Si₃N₄. Where we compared them, HSE06's gaps of such cells lay from about 1.5 eV under measured ones (SiO₂ and AlN) to about 1 over (Nb₂O₅), so whether a level near an edge is in a real film's gap isn't settled.", "check_against_measurements": "In HSE06, eleven vertical levels in amorphous oxides were 0.9 eV from measured absorption, photoemission and detrapping energies (root mean square), which misses our bar of 0.6, though an absorption also has the attraction that these leave out. The error in a change was 1.2 eV, against 2.1 for predicting none. HSE06's thermodynamic levels in two silicate glasses failed against redox potentials in melts: under 80% of pairs were in order, and changes were worse than predicting none. A melt compensates each charge and these cells don't, and the errors follow the defect's charge, by about 1 eV for each unit.", "definitions": "A level is the Fermi level at which two relaxed charges are equal in energy, whatever barrier lies between them. A vertical level keeps the atoms of its first charge, and has no attraction between electron and hole. Each method's edges are its own highest filled and lowest empty levels of the same cell with nothing added. They can be tail states, and they and the film's own traps can lie on the miscoordinated atoms that a fast quench leaves. U is the level at which a charge gains an electron less that at which it loses one. It is given only at sites where every carrier is on or beside the defect, and the spin on the Ta changes in both steps with no bond between anions made or broken, so its mean needn't be the difference of the mean levels. A carrier counts as spread if under about half of it lies in a sphere of 15 atoms' volume. So small a cell can't hold a shallow, hydrogen-like state. A state with no unpaired electron is spin-restricted. Each method has its own state of each charge, which is the lowest that it found before any correction, except that one with a spread carrier has to be 0.7 eV lower to count, and one with a carrier trapped elsewhere 0.5 eV. Charges that weren't tried can be lower, as the film itself can trap further carriers. A bond is any contact within 0.45 Å of the covalent radii's sum that no third atom bridges at over 80°. But two cations, or two anions, that have two N or O neighbours in common count as bonded only if they share a filled orbital near the gap. Formation energies have the Fermi level at the method's own valence edge, and exchange atoms with bcc Ta and tetragonal In. They leave out what the glass itself gained, where undoing the defect shows a gain. If the Ta held all the change, its formal valence would be the charge plus 3. An atom's spin or share is that in its Voronoi cell. Where a state lists contacts between the film's cations, two that have an N or O neighbour in common appear only if they share a filled orbital near the gap. A real bond can be missing from that list.", "charges_tried": ["+2", "+1", "0", "−1"], "site": "2 of 6", "place_angstrom": [4.7, 8.83, 3.57], "bonds_of_the_In_that_was_there_in_r2scan": "O at 2.08, O at 2.13, O at 2.13, O at 2.17, O at 2.25 Å", "the_host_cells_atoms_by_number_of_bonds_in_r2scan": {"In": {"5": 19, "6": 22, "7": 1}, "O": {"3": 18, "4": 45}}, "structure_before_relaxing_made_from_the_r2scan_host": {"lattice_angstrom": [[11.011, 0.068, -0.165], [0.068, 11.144, -0.133], [-0.165, -0.133, 11.095]], "positions_angstrom": {"In1": [7.03, -0.02, 6.07], "In2": [4.35, 1.04, 2.38], "In3": [1.5, 3.74, 6.11], "In4": [4.07, 0.59, 5.66], "In5": [9.76, 1.9, 5.85], "In6": [2.06, 3.99, 1.46], "In7": [8.96, 6.76, 9.19], "In8": [4.43, 3.68, 4.16], "In9": [1.28, 1.37, 3.25], "In10": [10.32, 9.56, 10.02], "In11": [4.22, 0.92, 9.65], "In12": [7.34, 2.62, 3.41], "In13": [8.69, 1.76, 9.04], "In14": [-0.02, 4.13, 9.11], "In15": [7.25, 8.34, 1.1], "In16": [3.18, 4.11, 9.5], "In17": [10.09, 4.4, 3.82], "In18": [7.63, 0.73, 0.72], "In19": [4.25, 5.98, 6.35], "In20": [1.49, 9.85, 4.96], "In21": [9.9, 9.94, 6.85], "In22": [6.92, 6.03, 3.45], "In23": [5.56, 6.45, 9.33], "In24": [1.92, 6.56, 4.07], "In25": [0.68, 6.75, 7.15], "In26": [6.13, 3.58, 0.26], "In27": [6.62, 7.95, 6.31], "In28": [1.81, 6.92, 10.54], "In29": [9.26, 10.92, 3.19], "In30": [5.74, 3.12, 7.5], "In31": [9.79, 3.22, 0.81], "In32": [9.64, 7.81, 4.27], "In33": [10.13, 6.5, 1.19], "In34": [7.06, 9.64, 9.37], "In35": [8.12, 4.97, 6.66], "In36": [1.24, 9.05, 1.87], "In37": [1.43, 0.95, 7.62], "In38": [1.14, 0.89, 10.77], "In39": [4.53, 5.98, 1.22], "In40": [3.15, 8.77, 7.74], "In41": [4.33, 9.76, 0.11], "O42": [5.11, 10.19, 2.05], "O43": [9.52, 5.24, 10.54], "O44": [8.65, 11.01, 9.92], "O45": [2.85, 0.16, 3.95], "O46": [2.54, 7.28, 6.13], "O47": [4.61, 4.86, 8.09], "O48": [2.59, 8.57, 3.64], "O49": [8.52, 7.2, 2.42], "O50": [8.08, 10.14, 1.71], "O51": [0.18, 7.49, 3.02], "O52": [2.35, 1.99, 9.32], "O53": [7.79, 3.33, 7.94], "O54": [5.53, 1.05, 7.16], "O55": [5.88, -0.08, 10.57], "O56": [8.72, 9.61, 4.87], "O57": [3.71, 6.19, 10.29], "O58": [3.35, 0.65, 0.51], "O59": [6.16, 1.99, 1.69], "O60": [5.39, 7.1, 4.83], "O61": [9.91, 8.45, 8.28], "O62": [7.83, 2.53, 10.87], "O63": [9.98, 5.62, 7.68], "O64": [8.27, 4.38, 2.69], "O65": [6.4, 5.63, 0.02], "O66": [8.12, 6.62, 5.2], "O67": [0.27, 2.66, 4.56], "O68": [1.69, 4.87, 7.91], "O69": [3.0, 2.7, 2.93], "O70": [0.55, 10.55, 0.57], "O71": [0.06, 2.7, 7.42], "O72": [5.48, 9.96, 5.2], "O73": [7.41, 9.51, 7.35], "O74": [1.59, 7.82, 8.71], "O75": [5.72, 7.46, 2.23], "O76": [2.99, 4.85, 5.04], "O77": [5.36, 1.8, 4.26], "O78": [8.74, 3.63, 5.21], "O79": [0.32, 10.54, 3.27], "O80": [2.81, 2.13, 6.41], "O81": [2.68, 5.85, 2.25], "O82": [4.92, 7.66, 7.63], "O83": [0.08, 0.13, 6.09], "O84": [0.31, 5.56, 5.18], "O85": [8.73, 0.65, 7.25], "O86": [5.87, 4.4, 5.75], "O87": [5.76, 8.32, 10.48], "O88": [10.94, 4.69, 1.92], "O89": [8.12, 1.07, 4.62], "O90": [10.43, 2.46, 10.0], "O91": [9.04, 1.66, 2.17], "O92": [0.21, 7.83, 0.25], "O93": [3.97, 3.93, 0.47], "O94": [3.68, 10.12, 9.2], "O95": [0.08, 8.41, 5.86], "O96": [0.82, 2.22, 1.38], "O97": [8.41, 8.28, 10.51], "O98": [1.36, 4.76, 10.62], "O99": [7.26, 6.47, 7.96], "O100": [0.39, 10.95, 8.88], "O101": [2.91, 8.42, 0.78], "O102": [5.14, 2.74, 9.5], "O103": [5.55, 4.65, 2.72], "O104": [2.72, 10.44, 6.56], "Ta105": [4.7, 8.83, 3.57]}}, "gap_in_hse06_ev": 2.09, "gap_in_r2scan_ev": 1.08, "levels": [{"charges": "+2/+1", "above_valence_edge_in_hse06_ev": null, "below_conduction_edge_in_hse06_ev": null, "notes_on_hse06": ["Here there is no value, as a carrier is spread over the cell at charge +1."]}, {"charges": "+1/0", "above_valence_edge_in_hse06_ev": null, "below_conduction_edge_in_hse06_ev": null, "notes_on_hse06": ["Here there is no value, as a carrier is spread over the cell at charge +1 and 0."]}, {"charges": "0/−1", "above_valence_edge_in_hse06_ev": null, "below_conduction_edge_in_hse06_ev": null, "notes_on_hse06": ["Here there is no value, as a carrier is spread over the cell at charge 0 and −1."]}], "states_in_hse06": [{"charge": "+2", "unpaired_electrons": 0, "lowest_of_the_charges_tried_at_fermi_levels": "throughout the gap", "formation_energy_in_r2scan_ev": -7.28, "correction_included_in_hse06_ev": 0.44, "bonds_of_the_added_Ta": "O at 1.87, O at 1.88, O at 1.91, O at 2.02, O at 2.05 Å", "unpaired_electrons_tried_in_either_method": [0], "starts": {"HSE06": 1, "r²SCAN": 6}, "largest_force_ev_per_angstrom": 0.029, "relaxed_positions_of_atoms_that_moved_over_0.15_angstrom": {"In10": [10.21, 9.6, 9.92], "In21": [10.09, 10.0, 6.83], "In27": [6.72, 7.76, 6.44], "In32": [9.77, 7.75, 4.35], "In36": [1.09, 9.17, 1.72], "O42": [4.96, 10.12, 2.19], "O48": [2.97, 8.59, 3.78], "O51": [0.29, 7.64, 2.98], "O54": [5.63, 1.07, 7.0], "O55": [5.81, -0.14, 10.7], "O60": [5.49, 7.31, 4.79], "O70": [0.34, 10.63, 0.49], "O72": [5.48, 10.05, 4.9], "O73": [7.15, 9.51, 7.35], "O75": [5.72, 7.6, 2.3], "O84": [0.1, 5.84, 5.06], "O86": [5.71, 4.46, 5.78], "O95": [0.24, 8.51, 5.85], "O103": [5.51, 4.81, 2.78]}}, {"charge": "+1", "unpaired_electrons": 1, "carriers": "some spread over the cell", "bonds_of_the_added_Ta": "O at 1.87, O at 1.88, O at 1.91, O at 2.01, O at 2.05 Å", "atoms_with_most_spin": [{"atom": "In32", "spin": 0.03, "from_the_added_atom_angstrom": 5.1, "bonds": "O at 2.13, O at 2.16, O at 2.17, O at 2.20, O at 2.33, O at 2.37 Å"}], "unpaired_electrons_tried_in_either_method": [1], "starts": {"HSE06": 2, "r²SCAN": 7}, "largest_force_ev_per_angstrom": 0.027, "relaxed_positions_of_atoms_that_moved_over_0.15_angstrom": {"In10": [10.2, 9.59, 9.92], "In21": [10.08, 9.99, 6.83], "In27": [6.73, 7.76, 6.44], "In32": [9.77, 7.74, 4.35], "In36": [1.08, 9.16, 1.72], "O42": [4.96, 10.11, 2.19], "O48": [2.98, 8.58, 3.78], "O51": [0.29, 7.63, 2.99], "O54": [5.62, 1.07, 7.01], "O55": [5.8, -0.13, 10.7], "O60": [5.49, 7.31, 4.79], "O70": [0.33, 10.62, 0.48], "O72": [5.48, 10.05, 4.9], "O73": [7.15, 9.51, 7.35], "O75": [5.71, 7.6, 2.3], "O84": [0.12, 5.82, 5.08], "O86": [5.72, 4.46, 5.77], "O95": [0.24, 8.51, 5.85], "O103": [5.52, 4.8, 2.77]}}, {"charge": "0", "unpaired_electrons": 0, "carriers": "some spread over the cell", "bonds_of_the_added_Ta": "O at 1.87, O at 1.88, O at 1.91, O at 2.01, O at 2.05 Å", "unpaired_electrons_tried_in_either_method": [0, 2], "starts": {"HSE06": 2, "r²SCAN": 9}, "largest_force_ev_per_angstrom": 0.019, "relaxed_positions_of_atoms_that_moved_over_0.15_angstrom": {"In10": [10.2, 9.59, 9.91], "In21": [10.06, 9.99, 6.82], "In27": [6.75, 7.77, 6.44], "In32": [9.77, 7.74, 4.35], "In36": [1.08, 9.15, 1.73], "O42": [4.96, 10.11, 2.19], "O48": [2.99, 8.57, 3.78], "O51": [0.3, 7.61, 2.99], "O54": [5.6, 1.07, 7.03], "O55": [5.8, -0.13, 10.69], "O60": [5.49, 7.3, 4.8], "O70": [0.33, 10.62, 0.49], "O72": [5.47, 10.05, 4.9], "O73": [7.16, 9.52, 7.35], "O75": [5.71, 7.6, 2.3], "O84": [0.16, 5.78, 5.11], "O95": [0.24, 8.5, 5.85], "O103": [5.53, 4.79, 2.76]}}, {"charge": "−1", "unpaired_electrons": 1, "carriers": "some spread over the cell", "bonds_of_the_added_Ta": "O at 1.87, O at 1.89, O at 1.94, O at 2.00, O at 2.01 Å", "shortest_new_or_shortened_unbridged_contacts_between_the_films_cations": ["In17–In32 at 3.16 Å"], "atoms_with_most_spin": [{"atom": "In32", "spin": 0.12, "from_the_added_atom_angstrom": 5.1, "bonds": "O at 2.14, O at 2.18, O at 2.19, O at 2.26, O at 2.41, In at 3.16 Å"}, {"atom": "In17", "spin": 0.12, "from_the_added_atom_angstrom": 6.8, "bonds": "O at 2.13, O at 2.14, O at 2.15, O at 2.17, O at 2.23, In at 3.16 Å"}], "unpaired_electrons_tried_in_either_method": [1, 3], "starts": {"HSE06": 2, "r²SCAN": 12}, "largest_force_ev_per_angstrom": 0.016, "relaxed_positions_of_atoms_that_moved_over_0.15_angstrom": {"In10": [10.22, 9.6, 9.87], "In21": [9.94, 9.93, 6.68], "In22": [7.18, 5.93, 3.28], "In27": [6.68, 7.78, 6.4], "In32": [9.73, 7.64, 4.27], "In36": [1.08, 9.12, 1.73], "O42": [4.95, 10.09, 2.18], "O48": [2.96, 8.58, 3.76], "O49": [8.57, 7.16, 2.22], "O51": [0.36, 7.53, 2.97], "O56": [8.79, 9.48, 4.82], "O60": [5.28, 7.33, 4.88], "O64": [8.34, 4.21, 2.52], "O66": [7.98, 6.56, 5.19], "O70": [0.33, 10.59, 0.5], "O72": [5.47, 10.06, 4.89], "O73": [7.2, 9.52, 7.29], "O75": [5.74, 7.57, 2.35], "O84": [0.46, 5.54, 5.27], "O97": [8.34, 8.35, 10.34]}}]}